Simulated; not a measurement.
{"step": "IrO* → Ir* + O*", "covered_by": "O*, 8 in the cell, or 7.8 a nm²", "face": "Ir(111)", "about": "Part of a network of reactions for the thermal atomic layer deposition of Ir on itself. The slab was cut from the crystal at rev-vdW-DF2's lattice (a = 3.859 Å), and is 11.1 Å thick, with its lowest 67% of atoms held. In rev-vdW-DF2's tests of this slab with Cl, CO and an adatom, a finer k-mesh than the energies' moved an energy of adsorption by up to 0.02 eV (1.0%), a wider cell (where the site was the same) by 0.05 eV (2.3%), and more held layers by 0.06 eV (2.9%), where the percentages are of those energies' mean size.", "method": "Plane-wave PAW DFT in our DFT code. rev-vdW-DF2 made the structures and vibrations, from starts that learned potentials proposed, and r²SCAN+rVV10, optB88-vdW and RPBE are single points on those structures. optB88-vdW is close kin to rev-vdW-DF2, so their agreement shows little. RPBE has no dispersion, so it binds large fragments too weakly, to the slab and to each other. A star marks what is adsorbed. Energies are electronic, with no zero-point energy unless they say so. PET-MAD ran with D3 dispersion. The slab is Ir96, with its lowest 64 atoms held, in a cell of 1.03 nm² by 27.5 Å, with a dipole correction. Its k-mesh is 2×2 shifted for structures and 3×3 shifted for energies, which are extrapolated from a Gaussian smearing of 0.2 eV. Each energy had a search for lower electronic states. rev-vdW-DF2's also tested for a magnet, and the other methods have spin only where it found one. In a bond or a structure the slab's atoms are marked (s) and the layer's (l), and z is from the slab's highest atom under the layer alone. Atoms count as bonded within 1.22 times the sum of their covalent radii plus 0.1 Å, and hollows of different stacking aren't told apart. Wavenumbers are with the slab held still, so by the reduced mass the stretch of a bond to one of its atoms is too low, by up to about half where that atom is much the lighter. The layer is held still too, so the stretch of a heavy atom's bond to one of its light atoms can be several times too low. The layer's copies are spectators, and whatever the equation names is added to them. Every structure has that same count, which stay whole on the slab but are arranged anew, and its energy is taken against the layer alone, as its own search arranged it, which needn't be the lowest way. What is added can squeeze the spectators into the rest of a small cell, which can cost more than on a wide face at this coverage. Only a metal atom that is added, bare or in a complex, may bond to spectators, and not if one of its ligands is their like. Any other bond to one counts as another species, and so as another step. Whether such a layer would form, or last at a process's temperature, isn't tested here. Each reactant and product is at its lowest found, in a cell of its own with the whole layer.", "the_layer_alone_in_rev-vdW-DF2": {"copies_by_their_bonds": {"O to 3 Ir": 8}}, "search": "The learned potential PET-MAD began 18 scans and 40 guesses with the bonds half made, tried tops in 112 further arrangements of the spectators, and refined the lowest. DFT tried 3 of its lowest paths, and a lower one may exist. Moves between sites, of the spectators too, are taken to be faster than the step.", "known_errors": ["Against 15 barriers of small molecules on Ru, Rh, Ir and NiAl, derived from measurements (three are those of functionals that match molecular beams, one of them RPBE), the mean absolute error was 0.41 eV (46% of the mean size) in rev-vdW-DF2, 0.50 (55%) in r²SCAN+rVV10, 0.35 (39%) in optB88-vdW and 0.16 (18%) in RPBE. On average rev-vdW-DF2 put the 7 from the gas 0.56 eV (77%) too low, the 5 splittings on the surface 0.29 eV (31%) too low and the 3 recombinations 0.28 eV (22%) too high. In rev-vdW-DF2, 29 differences between them of over 0.2 eV (0.87 on average) were 58% off, and 86% had the right sign. So rev-vdW-DF2 missed our pass mark (0.2 eV and 25%, with differences under 50% off and 85% right in sign). RPBE met it. Trends between faces are barely tested. No measured case had a halogen, a precursor or a large ligand, or was on Mo or a silicide.", "In all 26 whole reactions that were checked against tabulated enthalpies (of metal halides, carbonyls and RuO₄), all four methods put the way from the gaseous precursor to the film too far uphill, by a mean 1.6 to 1.9 eV a molecule (47% to 57% of the mean size). Their spread doesn't show this error, and how it's shared among the steps is unknown.", "That check is of clean faces. Among spectators only two values were checked, water's binding among O on Ru and CO's barrier to burning among O on Rh (with 0.44 of a layer, against the measured 0.5), and the mean absolute error was 0.18 eV (20% of the mean size) in rev-vdW-DF2, 0.33 (37%) in r²SCAN+rVV10, 0.18 (21%) in optB88-vdW and 0.27 (30%) in RPBE. These are too few for a pass.", "A lower arrangement may exist. A fragment that is no step's reactant has seldom had such a start.", "Of 161 random states and tops on covered faces, a search twice as long from another seed found one lower by over 0.1 eV for 29 (18%), by 1.12 eV at most, and only a higher one for 25. It found one for 1 of the 2 that had none.", "In 14 random cases with no spin in the narrower cells, VASP's r²SCAN+rVV10 gave the saddles' heights over their two ends within 0.008 eV of this program's on average (1.0% of their mean size), and 0.04 eV at worst."], "outcome": "The top is a saddle that was converged on DFT's forces, with a negative curvature along its mode. DFT relaxations from its two sides gave the structures before and after it. Those could stop at 0.05 eV/Å, so either may be a shelf and no true minimum.", "top_above_the_reactants_eV": {"covered": {"rev-vdW-DF2": 2.42, "r²SCAN+rVV10": 2.47, "optB88-vdW": 2.42, "RPBE": 2.74, "range": "0.32 eV, 13% of their mean size (0.05 eV without RPBE)"}, "clean": {"rev-vdW-DF2": 1.73, "r²SCAN+rVV10": 1.81, "optB88-vdW": 1.69, "RPBE": 2.01}}, "rise_of_the_top_from_the_clean_face_eV": {"rev-vdW-DF2": 1.92, "r²SCAN+rVV10": 1.9, "optB88-vdW": 1.98, "RPBE": 2.01, "range": "0.11 eV, 6% of their mean size (0.08 eV without RPBE)", "signs": "agree"}, "rates": {"about": "By transition-state theory, at kT/h over the highest in free energy of the top and the two sides, with no tunnelling, diffusion or count of equivalent paths. Where two fragments meet, a constant is per site, and is to be multiplied by both coverages. The adsorbate's atoms vibrate harmonically on a rigid slab, with imaginary modes and those under 50 cm⁻¹ raised to that, which understates the entropy of what is loosely bound. They leave out the layer's own vibrations and the entropy of its arrangements. The products apart have no energy here, so no rise to them is counted.", "°C": [200, 300, 400], "forward": {"rev-vdW-DF2_zero_point_change_to_the_top_eV": -0.02, "rev-vdW-DF2_prefactor_over_the_top_at_300_°C_per_s": "2.1e+12", "log10_rate_constant_per_s": {"rev-vdW-DF2": [-13.3, -8.8, -5.6], "r²SCAN+rVV10": [-13.7, -9.2, -6.0], "optB88-vdW": [-13.2, -8.7, -5.6], "RPBE": [-16.6, -11.6, -8.0], "range": [3.4, 2.9, 2.4], "range_without_RPBE": [0.5, 0.5, 0.4]}}}, "in_rev-vdW-DF2": {"apart": {"IrO*": "Ir to 3 Ir", "O*": "O to 3 Ir"}, "along_the_path": {"before": {"eV_against_the_top_on_the_structures_mesh": -1.12, "parting_Ir1–O2_Å": 1.83, "bonded": "Ir to 3 Ir; O to 1 Ir"}, "top": {"eV_against_the_top_on_the_structures_mesh": 0.0, "parting_Ir1–O2_Å": 2.56, "bonded": "Ir to 3 Ir; O to 2 Ir"}, "after": {"eV_against_the_top_on_the_structures_mesh": -0.1, "parting_Ir1–O2_Å": 3.01, "bonded": "Ir to 3 Ir; O to 3 Ir"}}, "at_the_top": {"bonds_to_the_slab_Å": {"Ir1–Ir(s)": [2.48, 2.49, 2.56], "O2–Ir(s)": [2.0, 2.07]}, "bader_charge_e": -0.61, "bader_charges_e": {"Ir1": 0.12, "O2": -0.72}, "work_function_eV": {"the_layer_alone": 6.22, "with_it": 5.75}, "wavenumbers_cm-1": "189i 79 86 164 324 511", "to_the_nearest_spectators_Å": ["O2–O(l) 3.00", "O2–O(l) 3.43", "Ir1–O(l) 4.02"], "structure_Å": "Ir1 0.00 0.00 1.86; O2 1.27 2.19 1.44; Ir(s) -1.38 -0.65 -0.09; Ir(s) 1.38 -0.65 -0.11; Ir(s) -0.01 1.73 -0.02; Ir(s) 2.68 1.79 -0.03; O(l) 4.01 0.97 1.27; O(l) 1.41 5.60 1.22; O(l) 1.34 -3.75 1.28"}}, "notes": ["Ir* is bonded to a spectator, which the reactant and the top weren't allowed to be. So the two sides aren't alike, and no energy or rate is taken from the products."], "run_times": ["a search for a fragment's layers with the learned potential PET-MAD (114 atoms): 1,346 s on 16 vCPUs (AMD EPYC).", "anneals by molecular dynamics, and relaxations with a learned potential, and not DFT (104 atoms): 141 s on one shared H100.", "relaxations with a learned potential, and not DFT (104 atoms): 1 s on one shared H100.", "rev-vdW-DF2 relaxation of a slab in our DFT code, 4 runs (104 atoms): 69 to 109 s each on 16 vCPUs (AMD EPYC).", "rev-vdW-DF2 single point on a slab in our DFT code, with a search for lower electronic states, 3 runs (104 to 106 atoms): 40 to 978 s each on 16 vCPUs (AMD EPYC).", "a search for a fragment's poses with the learned potential PET-MAD (98 atoms): 117 s on 16 vCPUs (AMD EPYC).", "a search for a step's saddles with the learned potential PET-MAD, 2 runs (98 to 106 atoms): 415 to 2,280 s each on 16 vCPUs (AMD EPYC).", "a search for a fragment's poses among spectators with the learned potential PET-MAD (106 atoms): 209 s on 16 vCPUs (AMD EPYC).", "rev-vdW-DF2 search for a saddle and its ends in our DFT code, with the learned potential PET-MAD choosing the steps (106 atoms): 1,949 s on 16 vCPUs (AMD EPYC).", "r²SCAN+rVV10 single point on a slab in our DFT code, with a search for lower electronic states, 2 runs (104 to 106 atoms): 213 to 458 s each on 16 vCPUs (AMD EPYC, Intel Xeon).", "optB88-vdW single point on a slab in our DFT code, with a search for lower electronic states, 2 runs (104 to 106 atoms): 60 to 91 s each on 16 vCPUs (AMD EPYC, Intel Xeon).", "RPBE single point on a slab in our DFT code, with a search for lower electronic states, 2 runs (104 to 106 atoms): 47 to 153 s each on 16 vCPUs (AMD EPYC, Intel Xeon).", "rev-vdW-DF2 force constants of an adsorbate by finite differences in our DFT code (106 atoms): 1,016 s on 16 vCPUs (Intel Xeon)."]}